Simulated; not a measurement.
{"formula": "Y3Co3Al", "space_group": "Cmcm", "property": "Bader charges", "method": {"name": "r²SCAN, with Bader's analysis of the density", "program": "our DFT code", "known_error": "In our tests on over 100 crystals, our DFT code's and VASP's mean charges of an element differed by 0.01 e in the median, and by about 0.3 e at most, in perchlorates, where our DFT code's match a calculation with all the electrons."}, "notes": ["Sites are numbered by element in the order of the structure's list, and are given only where an element's atoms differ by 0.05 e or more.", "A Bader charge is not an oxidation state: in a salt it's usually smaller, and in an alloy it also counts how the atoms share the space.", "Our own script averages the atoms' charges, and gives any maximum of the density on a bond between two like atoms of a non-metal or metalloid to those atoms.", "Electrons between the atoms, as in an electride, count as an atom's unless the density has a maximum there.", "The remaining notes are on the crystal's structure and ground state.", "r²SCAN puts the magnetic metals Cr, Fe and Co too low in energy beside many of their compounds, so one that has been made can seem unstable, most of all where that element is among its competing phases.", "r²SCAN can give a metal moments that are too large, or that the real one lacks, and can choose the wrong order."], "values": {"mean_charges_e": {"Y": 1.47, "Co": -1.64, "Al": 0.51}, "charges_of_unlike_sites_e": {"Co1": -1.55, "Co2": -1.68}, "mean_basin_volumes_Å3": {"Y": 17.1, "Co": 23.1, "Al": 15.9}}, "structure": {"cell": {"a": 4.238, "b": 10.191, "c": 12.651}, "sites": [["Y", "4c", 0, -0.012, 0.25], ["Y", "8f", 0, 0.2765, 0.1062], ["Co", "4c", 0, 0.6689, 0.25], ["Co", "8f", 0, 0.4325, 0.5864], ["Al", "4a", 0, 0, 0]], "relaxed_in": "r²SCAN", "starting_structure": "a calculated one from the Alexandria database"}, "ground_state": {"method": "r²SCAN", "program": "our DFT code", "energy_above_hull_meV_per_atom": 7, "magnetic_order": "ferromagnetic"}, "run_times": {"this_property": ["Our DFT code, r²SCAN single point with Bader charges (14 atoms, 384 k-points, spin-polarised): 54 s on 16 vCPUs (AMD EPYC)."]}}